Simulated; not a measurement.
{"formula": "La2YGa", "space_group": "Cmcm", "property": "Bader charges", "method": {"name": "r²SCAN, with Bader's analysis of the density", "program": "our DFT code", "known_error": "In our tests on over 100 crystals, our DFT code's and VASP's mean charges of an element differed by 0.01 e in the median, and by about 0.3 e at most, in perchlorates, where our DFT code's match a calculation with all the electrons."}, "notes": ["A Bader charge is not an oxidation state: in a salt it's usually smaller, and in an alloy it also counts how the atoms share the space.", "Our own script averages the atoms' charges, and gives any maximum of the density on a bond between two like atoms of a non-metal or metalloid to those atoms.", "Electrons between the atoms, as in an electride, count as an atom's unless the density has a maximum there.", "The remaining notes are on the crystal's structure and ground state.", "r²SCAN can give a metal moments that are too large, or that the real one lacks, and can choose the wrong order."], "structure": {"cell": {"a": 4.291, "b": 12.515, "c": 9.583}, "sites": [["La", "8f", 0, 0.1414, 0.0649], ["Y", "4c", 0, 0.4265, 0.25], ["Ga", "4c", 0, 0.7623, 0.25]], "relaxed_in": "r²SCAN", "starting_structure": "a calculated one from the Alexandria database"}, "values": {"mean_charges_e": {"La": 0.67, "Y": 0.72, "Ga": -2.05}, "mean_basin_volumes_Å3": {"La": 32.1, "Y": 29.6, "Ga": 34.9}}, "ground_state": {"method": "r²SCAN", "program": "our DFT code", "energy_above_hull_meV_per_atom": 77, "magnetic_order": "ferromagnetic", "kind_of_order_is_decided_in_this_method": false}, "run_times": {"this_property": ["Our DFT code, r²SCAN single point with Bader charges (8 atoms, 400 k-points, spin-polarised): 49 s on 16 vCPUs (Intel Xeon)."]}}